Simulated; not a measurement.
{"formula": "Cs3Ac2NpS6", "space_group": "C2/m", "property": "a calculation that gave no result", "of": {"calculation": "a core-hole calculation", "settings": {"element": "Np", "functional": "hse06"}}, "method": {"name": "a core-hole calculation in HSE06, for the crystal as relaxed in r²SCAN+rVV10", "program": "dft"}, "notes": ["The remaining notes are on the crystal's structure and ground state.", "A partly filled 5f shell has several states in r²SCAN, and a calculation can end in one that is up to 0.1 eV per atom above the lowest, with another gap and another ranking of the magnetic orders.", "The ground state's moments on neptunium are the spins alone, without the orbital moments that spin–orbit coupling brings. The real moments on neptunium, and their order, may be quite different, or they may vanish.", "r²SCAN puts the filled 5f levels of neptunium too high and the empty ones too low, so the real gap may be much wider than r²SCAN's.", "With spin–orbit coupling a gap in r²SCAN+rVV10 is usually too narrow, so it needn't be nearer the real one than the gap without.", "r²SCAN+rVV10 can choose the wrong magnetic order, or give one to a crystal that really has none."], "structure": {"cell": {"a": 7.564, "b": 13.099, "c": 8.432, "beta": 107.4}, "sites": [["Cs", "2a", 0, 0, 0], ["Cs", "4g", 0, 0.3317, 0], ["Ac", "4h", 0, 0.1665, 0.5], ["Np", "2d", 0, 0.5, 0.5], ["S", "4i", 0.2442, 0, 0.692], ["S", "8j", 0.2236, 0.34, 0.691]], "relaxed_in": "r²SCAN+rVV10", "starting_structure": "a calculated one from the Alexandria database"}, "ground_state": {"method": "r²SCAN+rVV10", "program": "dft", "energy_above_hull_meV_per_atom": 7, "magnetic_order": "antiferromagnetic"}, "notes_on_the_results": {"notes": ["It was stopped before it finished.", "The remaining notes are on the crystal's structure and ground state.", "The spins lie 7.6 Å or more apart and hardly couple, so they would be paramagnetic at all but the lowest temperatures."]}, "run_times": {"this_calculation": ["HSE06 single point, unfinished (24 atoms, 12 k-points, spin-polarised): 6.3 h on 16 vCPUs (Intel Xeon)."]}}